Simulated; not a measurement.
{"formula": "Fe2RhPt3", "space_group": "Cmmm", "property": "relaxed structure and formation energy", "method": {"name": "r²SCAN", "program": "our DFT code", "known_error": "On magnetic metals in our tests, it missed measured formation enthalpies by 0.08 eV per atom and volumes by 2% on average. Its competing phases and elements may have used any of our builds. Put on one zero, their energies agreed within 0.13 meV per atom in nine of ten, but about one magnetic run in fifty ended in another state."}, "notes": ["A learned potential took the relaxation's first steps, and DFT finished it. No distortion of lower symmetry was looked for, except any that an order of spins or orbitals brings, so the crystal may be unstable against one.", "The values with spin–orbit coupling rest on a further run, with no atom moved and the spins started along c. All the others leave it out. In our tests on six compounds, our DFT code and VASP differed by 0.01 eV per atom on average in the coupling's effect on the formation energy.", "The hull is built from a list of measured and predicted phases of these elements, in the same method. Most of those were relaxed by a learned potential and then loosely by DFT, which in a few left the potential's cell as it was.", "In our tests the cohesive energies of 22 transition metals missed by 0.4 eV per atom on average, and a compound carries its elements' errors in proportion.", "The states at the Fermi level are averaged over about 0.1 eV.", "A label such as Pt1 counts that element's sites, in the structure's order.", "The formation energy is relative to ferromagnetic bcc Fe, fcc Rh and fcc Pt.", "Our list of phases has no other structure of this formula, so none was compared.", "r²SCAN puts the magnetic metals Cr, Fe and Co too low in energy beside many of their compounds, so one that has been made can seem unstable, most of all where that element is among its competing phases. In our tests, the formation energies of CoSb, Co₂P, Zr₂Co, HfCo₂, FeGe, FeSi and Cr₃Si lay about 0.1 to 0.2 eV per atom above measured ones, but those of Pt's alloys with Cr or Fe (CrPt₃, FePt, FePt₃ and Fe₃Pt) lay about as far below.", "The magnetic orders were compared without spin–orbit coupling, which is strong on Rh, and can change which is lowest.", "r²SCAN can give a metal moments that are too large, or that the real one lacks, and can choose the wrong order."], "structure": {"cell": {"a": 3.847, "b": 11.552, "c": 3.838}, "sites": [["Fe", "4i", 0, 0.3365, 0], ["Rh", "2a", 0, 0, 0], ["Pt", "2c", 0.5, 0, 0.5], ["Pt", "4j", 0, 0.1683, 0.5]], "relaxed_in": "r²SCAN", "before_relaxation": {"source": "a calculated one from the Alexandria database", "space_group": "Cmmm", "cell": {"a": 3.869, "b": 11.607, "c": 3.858}, "sites": [["Fe", "4i", 0, 0.3345, 0], ["Rh", "2a", 0, 0, 0], ["Pt", "2c", 0.5, 0, 0.5], ["Pt", "4j", 0, 0.1687, 0.5]]}}, "values": {"formation_energy_eV_per_atom": -0.282, "energy_above_hull_meV_per_atom": 11, "cohesive_energy_eV_per_atom": 5.58, "band_gap_eV": 0.0, "states_at_fermi_level_per_eV_per_atom": 0.76, "unenhanced_sommerfeld_coefficient_mJ_per_K2_per_mol_of_atoms": 1.79, "density_g_per_cm3": 15.57, "volume_Å3_per_atom": 14.21, "magnetic_order": "ferromagnetic", "kind_of_order_is_decided_in_this_method": true, "net_moment_μB_per_formula_unit": 8.5, "formation_energy_with_spin_orbit_eV_per_atom": -0.272, "band_gap_with_spin_orbit_eV": 0.0, "states_at_fermi_level_with_spin_orbit_per_eV_per_atom": 0.71, "dimensions_of_bonding": 3, "is_polar": false, "nearest_neighbours_Å": {"Fe–Pt": 2.69, "Fe–Rh": 2.7, "Pt–Pt": 2.7}, "neighbours": {"Fe": "8 Pt (2 at 2.69, 4 at 2.72 and 2 at 2.73 Å), 2 Rh at 2.70 Å and 2 Fe at 2.77 Å [cuboctahedron]", "Rh": "4 Fe at 2.70 Å and 8 Pt (4 at 2.72 and 4 at 2.73 Å) [cuboctahedron]", "Pt1": "4 Fe at 2.69 Å, 4 Rh at 2.72 Å and 4 Pt at 2.73 Å [cuboctahedron]", "Pt2": "4 Pt (2 at 2.70 and 2 at 2.73 Å), 6 Fe (4 at 2.72 and 2 at 2.73 Å) and 2 Rh at 2.73 Å [cuboctahedron]"}, "shortest_distances_of_other_pairs_Å": {"Rh–Rh": 3.84}, "lowest_mixture_of_other_formulas": [{"formula": "FeRhPt2", "space_group": "P4/mmm", "share_of_atoms": 0.667, "formation_energy_eV_per_atom": -0.27, "structure_is_from": "OQMD"}, {"formula": "FePt", "space_group": "P4/mmm", "share_of_atoms": 0.333, "formation_energy_eV_per_atom": -0.341, "structure_is_from": "the Materials Project"}], "energy_above_that_mixture_meV_per_atom": 11}, "run_times": {"relaxation_and_ground_state": ["The learned potential PET-OMat, first guess at the structure, which DFT may not use (6 atoms): 12 s on 4 vCPUs (AMD EPYC).", "Our DFT code, r²SCAN single point, 11 runs (6 atoms): from 9 s (120 k-points, spin-polarised) to 35 s (1,080 k-points, spin-polarised) on 4 vCPUs (AMD EPYC), summing to 3.1 min.", "Our DFT code, r²SCAN single point, 11 runs (12 atoms, spin-polarised): from 10 s (300 k-points, light settings) to 21 s (540 k-points) on 16 vCPUs (AMD EPYC), summing to 2.4 min.", "Our DFT code, r²SCAN relaxation, 5 runs (spin-polarised): from 13 s (6 atoms, 480 k-points, 6 steps) to 26 s (12 atoms, 240 k-points, 6 steps) on 16 vCPUs (AMD EPYC), summing to 1.7 min.", "Our DFT code, r²SCAN single point with band energies (6 atoms, 1,080 k-points, bands at 375 k-points, spin-polarised): 21 s on 16 vCPUs (AMD EPYC).", "Our DFT code, r²SCAN single point with density of states (6 atoms, 256 k-points, 2,048-point k-mesh for the density of states, spin-polarised): 13 s on 16 vCPUs (AMD EPYC).", "Our DFT code, r²SCAN+SOC single point with density of states (6 atoms, 256 k-points, 2,048-point k-mesh for the density of states): 41 s on 16 vCPUs (AMD EPYC).", "Together these used 98 vCPU-minutes."]}}